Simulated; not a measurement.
{"formula": "CrSb2", "space_group": "P-1", "property": "relaxed structure and formation energy", "method": {"name": "r²SCAN", "program": "dft", "known_error": "On magnetic metals in our tests, it missed measured formation enthalpies by 0.08 eV per atom and volumes by 2% on average. Its competing phases and elements may have used any of our builds. Put on one zero, their energies agreed within 0.13 meV per atom in nine of ten, but about one magnetic run in fifty ended in another state."}, "notes": ["A learned potential took the relaxation's first steps, and DFT finished it. No distortion of lower symmetry was looked for, except any that an order of spins or orbitals brings, so the crystal may be unstable against one.", "The hull is built from a list of measured and predicted phases of these elements, in the same method. Most of those were relaxed by a learned potential and then loosely by DFT, which in a few left the potential's cell as it was.", "In our tests the cohesive energies of 22 transition metals missed by 0.4 eV per atom on average, and a compound carries its elements' errors in proportion.", "A label such as Sb1 counts that element's sites, in the structure's order.", "r²SCAN puts the magnetic metals Cr, Fe and Co too low in energy beside many of their compounds, so one that has been made can seem unstable, most of all where that element is among its competing phases. In our tests, the formation energies of CoSb, Co₂P, Zr₂Co, HfCo₂, FeGe, FeSi and Cr₃Si lay about 0.1 to 0.2 eV per atom above measured ones, but those of Pt's alloys with Cr or Fe (CrPt₃, FePt, FePt₃ and Fe₃Pt) lay about as far below.", "r²SCAN can give a metal moments that are too large, or that the real one lacks, and can choose the wrong order.", "r²SCAN's large moments on Cr made several metals' volumes over 5% too large in our tests."], "caution": "Some of these results are doubtful; see the notes after them.", "structure": {"cell": {"a": 4.858, "b": 4.933, "c": 7.232, "alpha": 100.74, "beta": 109.12, "gamma": 103.45}, "sites": [["Cr", "2i", 0.2019, 0.4607, 0.2428], ["Sb", "2i", 0.1671, 0.3092, 0.5972], ["Sb", "2i", 0.2961, 0.9438, 0.1048]], "relaxed_in": "r²SCAN", "before_relaxation": {"source": "a calculated one from the Materials Project", "space_group": "I4/mcm", "cell": {"a": 6.528, "c": 5.77}, "sites": [["Cr", "4a", 0, 0, 0.25], ["Sb", "8h", 0.1593, 0.6593, 0]]}}, "values": {"formation_energy_eV_per_atom": 0.061, "energy_above_hull_meV_per_atom": 159, "cohesive_energy_eV_per_atom": 2.8, "band_gap_eV": 0.0, "states_at_fermi_level_per_eV_per_atom": 0.17, "unenhanced_sommerfeld_coefficient_mJ_per_K2_per_mol_of_atoms": 0.39, "density_g_per_cm3": 6.43, "volume_Å3_per_atom": 25.44, "magnetic_order": "antiferromagnetic", "kind_of_order_is_decided_in_this_method": true, "net_moment_μB_per_formula_unit": 0.0, "formation_energy_with_spin_orbit_eV_per_atom": 0.061, "band_gap_with_spin_orbit_eV": 0.0, "states_at_fermi_level_with_spin_orbit_per_eV_per_atom": 0.17, "dimensions_of_bonding": 3, "is_polar": false, "nearest_neighbours_Å": {"Cr–Sb": 2.75}, "neighbours": {"Cr": "6 Sb at 2.75 to 2.85 Å", "Sb1": "3 Cr (1 at 2.76, 1 at 2.77 and 1 at 2.85 Å) and 2 Sb at 2.92 and 3.01 Å", "Sb2": "3 Cr (1 at 2.75, 1 at 2.76 and 1 at 2.84 Å) and 2 Sb at 2.88 and 3.01 Å"}, "shortest_distances_of_other_pairs_Å": {"Cr–Cr": 3.56}, "lowest_mixture_of_other_formulas": [{"formula": "CrSb", "space_group": "P6_3/mmc", "share_of_atoms": 0.667, "formation_energy_eV_per_atom": -0.147, "structure_is_from": "the Materials Project"}, {"formula": "Sb", "share_of_atoms": 0.333}], "energy_above_that_mixture_meV_per_atom": 159}, "measured": ["Measured on CrSb2 (Pnnm): Sommerfeld coefficient 0 mJ/(K² mol of atoms) (roughly, within experimental error, below 7 K, from the heat capacity, on a single crystal).", "Measured on CrSb2 (marcasite, Pnnm): band gap 0.07 eV.", "Measured on CrSb2 (marcasite/loellingite type, Pnnm): band gap 0.16 eV (300 to 550 K, thermal gap, from slope Eg/2kT, resistivity vs temperature).", "Measured on CrSb2 (marcasite/loellingite type, Pnnm): band gap 0.14 eV (200 to 260 K, thermal gap, from slope Eg/2kT, resistivity vs temperature).", "Measured on CrSb2 (loellingite, Pnnm): density 7.25 g/cm³ (80 K).", "Measured on CrSb2 (loellingite, Pnnm): density 7.24 g/cm³.", "Measured on CrSb2 (I4/mcm): saturation moment per atom 0.4 μB (saturation moment).", "Measured on CrSb2 (Pnnm): volume 22.59 Å³/atom (diffraction)."], "notes_on_the_results": {"notes": ["The values with spin–orbit coupling rest on a further run, with no atom moved and the spins started along c. All the others leave it out. The coupling's change in the states at the Fermi level is only rough, above all near a band's edge, since its tetrahedra aren't corrected for the bands' curvature.", "The states at the Fermi level are averaged over about 0.1 eV. Its bands overlap so little that this average may be what gives it most of them, so they and the Sommerfeld coefficient are only rough.", "The crystal's relaxation began in space group I4/mcm with 6 atoms in the primitive cell, and didn't keep that symmetry.", "The formation energy is relative to antiferromagnetic bcc Cr and rhombohedral Sb.", "Another structure of this formula, a measured one (COD 9012573) in space group Pnnm, lies 143 meV per atom below the crystal. That structure has a formation energy of −0.082 eV per atom and 23.4 Å³ per atom, and is listed with 6 atoms in its primitive cell. On its own mesh of k-points, that structure's gap is zero in r²SCAN (a full calculation may find another magnetic order, and a gap that differs by about 1 eV).", "It has no gap, as the valence and conduction bands overlap, by at least 0.16 eV.", "With spin–orbit coupling it has no gap, as the valence and conduction bands overlap by at least 0.15 eV. Without it there is none, as they overlap by at least 0.16 eV. The two overlaps come from different k-points, so a change in them needn't all be the coupling's.", "Its bands, in r²SCAN, touch or overlap only slightly, and that functional can close a real gap."]}, "run_times": {"relaxation_and_ground_state": ["r²SCAN single point, 40 runs (spin-polarised): from 8 s (6 atoms, 72 k-points) to 3.5 min (12 atoms, 288 k-points) on 4 vCPUs, summing to 37 min.", "r²SCAN single point, 20 runs (spin-polarised): from 6 s (12 atoms, 128 k-points, light settings) to 89 s (12 atoms, 864 k-points) on 16 vCPUs, summing to 7.4 min.", "r²SCAN relaxation, 17 runs (spin-polarised): from 9 s (6 atoms, 7×7×7 k-mesh, 4 steps) to 71 s (12 atoms, 140 k-points, 7 steps) on 16 vCPUs, summing to 9.1 min.", "r²SCAN single point with band energies (12 atoms, 288 k-points, bands at 466 k-points, spin-polarised): 2.8 min on 16 vCPUs (Intel Xeon).", "r²SCAN single point with band energies, 2 runs (12 atoms, 288 k-points, bands at 75 k-points, spin-polarised): 2.5 to 2.9 min each on 4 vCPUs (Intel Xeon).", "r²SCAN single point with density of states (12 atoms, 72 k-points, 576-point k-mesh for the density of states, spin-polarised): 2.5 min on 16 vCPUs (Intel Xeon).", "r²SCAN+SOC single point with density of states (12 atoms, 72 k-points, 576-point k-mesh for the density of states): 15 min on 16 vCPUs (Intel Xeon).", "r²SCAN+SOC single point with band energies (12 atoms, 72 k-points, bands at 16 k-points): 16 min on 4 vCPUs (Intel Xeon).", "Together these used 14 vCPU-hours."]}}